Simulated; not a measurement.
{"material": "amorphous Ga₀.₉Sc₀.₁O₁.₅ on 4H-SiC", "family": "amorphous insulators on GaN and silicon carbide", "design": {"channel": "4H-SiC", "host": "Ga", "guest": "Sc", "share": 0.1, "nitrogen": 0}, "what": "one periodic stack of partly crystallised Ga₀.₉Sc₀.₁O₁.₅ and 4H-SiC(0001), with two interfaces", "formula": "Ga41Sc5C120H24O81Si120", "method": "Quenched from the melt with the learned potential PET-MAD, and partly relaxed in r²SCAN with the channel's inner planes held. The barriers use this stack's line-up, HSE06 edges for the channel, and dielectric-dependent PBE0 edges for the vibrating glass. The channel is two mirrored halves, whose backs are capped with hydrogen and face each other across a gap.", "check_against_measurements": {"summary": "Barriers for holes were compared with 18 photoemission values from three groups, mostly of simple oxides on GaN. A change of insulator within one group's values was 0.63 eV off, against 1.03 eV for predicting no change, but among the metal oxides alone it was hardly better than predicting no change. Barriers for electrons failed the same check (1.6 eV off, no better than no change), and oxynitrides, the interface's own dipole and the other properties are unchecked.", "properties": {"barrier for holes": {"bar": "missed, with an error in a change of 0.63 eV, where 0.5 was allowed and predicting no change gives 1.03", "least_change_taken_as_resolved": "0.65 eV"}}, "failed": {"barrier for electrons": "an error in a change of 1.63 eV, against a bar of 0.50 and 1.60 for predicting no change"}}, "known_limit": "Against 12 measured cases on GaN and SiC, ten of this method's conduction edges were within about 0.8 eV, as often high as low. MgO's was about 3 eV too low, and that of an oxide of Al and Ti 1.5 eV too high. So a change in the barrier for electrons between insulators was no better than predicting none.", "caveats": ["By our own rule, a cell is partly crystallised if its cations' strongest Bragg peak is over half a perfect crystal's. Glassy ones have 0.15 to 0.4 of it, and some lie between.", "The hybrid's gaps of these glasses can miss those of real films by about 2 eV either way. Silica's is 9.9 eV against a measured 8.9 (Afanas'ev and Stesmans, 2000), and MgO's barriers on GaN are 2.3 eV for holes and 0.1 for electrons, against a measured 1.2 and 2.8 (Supardan and colleagues, 2019)."], "quench_ps": 14.1, "partly_crystallised": true, "strongest_bragg_peak_of_the_cations": 0.503, "barriers_ev": {"electrons": -0.643, "holes": 2.373}, "r2scan_gap_at_one_k_point_ev": 1.974, "largest_force_left_ev_angstrom": 0.099, "structure_from_learned_potential": {"lattice_angstrom": [[9.228, 5.328, 0.0], [-9.228, 5.328, 0.0], [0.0, 0.0, 45.01]], "sites_fractional": [["Si", 0.9932, 0.4972, 0.6091], ["Si", 0.1619, 0.8362, 0.6092], ["Si", 0.9965, 0.0004, 0.6079], ["Si", 0.16, 0.334, 0.6078], ["Si", 0.3322, 0.6681, 0.6083], ["Si", 0.3293, 0.1668, 0.6088], ["Si", 0.493, 0.4967, 0.6108], ["Si", 0.6633, 0.836, 0.61], ["Si", 0.4951, 0.9983, 0.6077], ["Si", 0.6621, 0.3341, 0.6089], ["Si", 0.8315, 0.6667, 0.6095], ["Si", 0.8258, 0.1655, 0.6085], ["C", 0.1624, 0.6671, 0.5961], ["C", 0.3294, 0.9999, 0.5947], ["C", 0.1632, 0.1674, 0.5947], ["C", 0.3294, 0.4996, 0.5948], ["C", 0.4982, 0.8339, 0.5943], ["C", 0.496, 0.3332, 0.5951], ["C", 0.6626, 0.6666, 0.5969], ["C", 0.8298, 0.0003, 0.595], ["C", 0.6614, 0.1668, 0.5947], ["C", 0.8289, 0.5001, 0.5948], ["C", 0.9957, 0.8334, 0.5946], ["C", 0.9934, 0.3319, 0.5944], ["Si", 0.1658, 0.6667, 0.5535], ["Si", 0.3327, 1.0, 0.5529], ["Si", 0.1663, 0.1668, 0.5528], ["Si", 0.333, 0.4999, 0.5531], ["Si", 0.5, 0.8333, 0.5527], ["Si", 0.4994, 0.3335, 0.5532], ["Si", 0.6657, 0.6665, 0.5539], ["Si", 0.8326, 0.9999, 0.553], ["Si", 0.6658, 0.1669, 0.5528], ["Si", 0.8325, 0.5001, 0.5531], ["Si", 0.9992, 0.8331, 0.5529], ["Si", 0.9988, 0.3331, 0.5528], ["C", 0.1667, 0.5, 0.539], ["C", 0.3333, 0.8333, 0.539], ["C", 0.1667, 1.0, 0.539], ["C", 0.3333, 0.3333, 0.539], ["C", 0.5, 0.6667, 0.539], ["C", 0.5, 0.1667, 0.539], ["C", 0.6667, 0.5, 0.539], ["C", 0.8333, 0.8333, 0.539], ["C", 0.6667, 1.0, 0.539], ["C", 0.8333, 0.3333, 0.539], ["C", 0.0, 0.6667, 0.539], ["C", 0.0, 0.1667, 0.539], ["Si", 0.1667, 0.5, 0.497], ["Si", 0.3333, 0.8333, 0.497], ["Si", 0.1667, 1.0, 0.497], ["Si", 0.3333, 0.3333, 0.497], ["Si", 0.5, 0.6667, 0.497], ["Si", 0.5, 0.1667, 0.497], ["Si", 0.6667, 0.5, 0.497], ["Si", 0.8333, 0.8333, 0.497], ["Si", 0.6667, 1.0, 0.497], ["Si", 0.8333, 0.3333, 0.497], ["Si", 0.0, 0.6667, 0.497], ["Si", 0.0, 0.1667, 0.497], ["C", 0.1667, 0.6667, 0.483], ["C", 0.3333, 0.0, 0.483], ["C", 0.1667, 0.1667, 0.483], ["C", 0.3333, 0.5, 0.483], ["C", 0.5, 0.8333, 0.483], ["C", 0.5, 0.3333, 0.483], ["C", 0.6667, 0.6667, 0.483], ["C", 0.8333, 0.0, 0.483], ["C", 0.6667, 0.1667, 0.483], ["C", 0.8333, 0.5, 0.483], ["C", 0.0, 0.8333, 0.483], ["C", 0.0, 0.3333, 0.483], ["Si", 0.1667, 0.6667, 0.441], ["Si", 0.3333, 0.0, 0.441], ["Si", 0.1667, 0.1667, 0.441], ["Si", 0.3333, 0.5, 0.441], ["Si", 0.5, 0.8333, 0.441], ["Si", 0.5, 0.3333, 0.441], ["Si", 0.6667, 0.6667, 0.441], ["Si", 0.8333, 0.0, 0.441], ["Si", 0.6667, 0.1667, 0.441], ["Si", 0.8333, 0.5, 0.441], ["Si", 0.0, 0.8333, 0.441], ["Si", 0.0, 0.3333, 0.441], ["C", 1.0, 0.5, 0.4272], ["C", 0.1667, 0.8333, 0.4272], ["C", 0.0, 0.0, 0.4272], ["C", 0.1667, 0.3333, 0.4272], ["C", 0.3333, 0.6667, 0.4272], ["C", 0.3333, 0.1667, 0.4272], ["C", 0.5, 0.5, 0.4272], ["C", 0.6667, 0.8333, 0.4272], ["C", 0.5, 1.0, 0.4272], ["C", 0.6667, 0.3333, 0.4272], ["C", 0.8333, 0.6667, 0.4272], ["C", 0.8333, 0.1667, 0.4272], ["Si", 1.0, 0.5, 0.3851], ["Si", 0.1667, 0.8333, 0.3851], ["Si", 0.0, 0.0, 0.3851], ["Si", 0.1667, 0.3333, 0.3851], ["Si", 0.3333, 0.6667, 0.3851], ["Si", 0.3333, 0.1667, 0.3851], ["Si", 0.5, 0.5, 0.3851], ["Si", 0.6667, 0.8333, 0.3851], ["Si", 0.5, 1.0, 0.3851], ["Si", 0.6667, 0.3333, 0.3851], ["Si", 0.8333, 0.6667, 0.3851], ["Si", 0.8333, 0.1667, 0.3851], ["C", 0.1667, 0.6667, 0.3711], ["C", 0.3333, 0.0, 0.3711], ["C", 0.1667, 0.1667, 0.3711], ["C", 0.3333, 0.5, 0.3711], ["C", 0.5, 0.8333, 0.3711], ["C", 0.5, 0.3333, 0.3711], ["C", 0.6667, 0.6667, 0.3711], ["C", 0.8333, 0.0, 0.3711], ["C", 0.6667, 0.1667, 0.3711], ["C", 0.8333, 0.5, 0.3711], ["C", 0.0, 0.8333, 0.3711], ["C", 0.0, 0.3333, 0.3711], ["H", 0.1667, 0.6667, 0.3473], ["H", 0.3333, 0.0, 0.3473], ["H", 0.1667, 0.1667, 0.3473], ["H", 0.3333, 0.5, 0.3473], ["H", 0.5, 0.8333, 0.3473], ["H", 0.5, 0.3333, 0.3473], ["H", 0.6667, 0.6667, 0.3473], ["H", 0.8333, 0.0, 0.3473], ["H", 0.6667, 0.1667, 0.3473], ["H", 0.8333, 0.5, 0.3473], ["H", 0.0, 0.8333, 0.3473], ["H", 0.0, 0.3333, 0.3473], ["Si", 0.0031, 0.5047, 0.9992], ["Si", 0.1729, 0.8381, 0.0003], ["Si", 0.0052, 0.0024, 0.0], ["Si", 0.1684, 0.3331, 0.9979], ["Si", 0.3368, 0.6684, 0.9996], ["Si", 0.3381, 0.1679, 0.999], ["Si", 0.5018, 0.4985, 0.0001], ["Si", 0.67, 0.8355, 0.9999], ["Si", 0.5084, 0.0019, 0.999], ["Si", 0.6696, 0.3327, 0.0013], ["Si", 0.8386, 0.6733, 0.0015], ["Si", 0.8403, 0.168, 0.9985], ["C", 0.1701, 0.6699, 0.014], ["C", 0.3405, 0.0031, 0.0132], ["C", 0.1713, 0.1688, 0.0132], ["C", 0.3345, 0.4996, 0.0129], ["C", 0.5034, 0.8347, 0.0137], ["C", 0.5021, 0.3325, 0.0144], ["C", 0.668, 0.6677, 0.0141], ["C", 0.8383, 0.0016, 0.0139], ["C", 0.673, 0.1673, 0.0137], ["C", 0.8357, 0.5027, 0.0139], ["C", 0.0064, 0.8378, 0.0144], ["C", 0.0039, 0.3364, 0.0126], ["Si", 0.1672, 0.6672, 0.0558], ["Si", 0.3348, 0.0007, 0.0556], ["Si", 0.1675, 0.1673, 0.0555], ["Si", 0.333, 0.4996, 0.0554], ["Si", 0.5005, 0.8337, 0.0557], ["Si", 0.4998, 0.3329, 0.056], ["Si", 0.6664, 0.6668, 0.0559], ["Si", 0.8343, 0.0005, 0.0557], ["Si", 0.6679, 0.1664, 0.0557], ["Si", 0.8338, 0.5004, 0.0559], ["Si", 0.0012, 0.8343, 0.0562], ["Si", 0.0008, 0.3338, 0.0551], ["C", 0.1667, 0.5, 0.0698], ["C", 0.3333, 0.8333, 0.0698], ["C", 0.1667, 1.0, 0.0698], ["C", 0.3333, 0.3333, 0.0698], ["C", 0.5, 0.6667, 0.0698], ["C", 0.5, 0.1667, 0.0698], ["C", 0.6667, 0.5, 0.0698], ["C", 0.8333, 0.8333, 0.0698], ["C", 0.6667, 1.0, 0.0698], ["C", 0.8333, 0.3333, 0.0698], ["C", 0.0, 0.6667, 0.0698], ["C", 0.0, 0.1667, 0.0698], ["Si", 0.1667, 0.5, 0.1119], ["Si", 0.3333, 0.8333, 0.1119], ["Si", 0.1667, 1.0, 0.1119], ["Si", 0.3333, 0.3333, 0.1119], ["Si", 0.5, 0.6667, 0.1119], ["Si", 0.5, 0.1667, 0.1119], ["Si", 0.6667, 0.5, 0.1119], ["Si", 0.8333, 0.8333, 0.1119], ["Si", 0.6667, 1.0, 0.1119], ["Si", 0.8333, 0.3333, 0.1119], ["Si", 0.0, 0.6667, 0.1119], ["Si", 0.0, 0.1667, 0.1119], ["C", 0.1667, 0.6667, 0.1259], ["C", 0.3333, 0.0, 0.1259], ["C", 0.1667, 0.1667, 0.1259], ["C", 0.3333, 0.5, 0.1259], ["C", 0.5, 0.8333, 0.1259], ["C", 0.5, 0.3333, 0.1259], ["C", 0.6667, 0.6667, 0.1259], ["C", 0.8333, 0.0, 0.1259], ["C", 0.6667, 0.1667, 0.1259], ["C", 0.8333, 0.5, 0.1259], ["C", 0.0, 0.8333, 0.1259], ["C", 0.0, 0.3333, 0.1259], ["Si", 0.1667, 0.6667, 0.1678], ["Si", 0.3333, 0.0, 0.1678], ["Si", 0.1667, 0.1667, 0.1678], ["Si", 0.3333, 0.5, 0.1678], ["Si", 0.5, 0.8333, 0.1678], ["Si", 0.5, 0.3333, 0.1678], ["Si", 0.6667, 0.6667, 0.1678], ["Si", 0.8333, 0.0, 0.1678], ["Si", 0.6667, 0.1667, 0.1678], ["Si", 0.8333, 0.5, 0.1678], ["Si", 0.0, 0.8333, 0.1678], ["Si", 0.0, 0.3333, 0.1678], ["C", 1.0, 0.5, 0.1817], ["C", 0.1667, 0.8333, 0.1817], ["C", 0.0, 0.0, 0.1817], ["C", 0.1667, 0.3333, 0.1817], ["C", 0.3333, 0.6667, 0.1817], ["C", 0.3333, 0.1667, 0.1817], ["C", 0.5, 0.5, 0.1817], ["C", 0.6667, 0.8333, 0.1817], ["C", 0.5, 1.0, 0.1817], ["C", 0.6667, 0.3333, 0.1817], ["C", 0.8333, 0.6667, 0.1817], ["C", 0.8333, 0.1667, 0.1817], ["Si", 1.0, 0.5, 0.2238], ["Si", 0.1667, 0.8333, 0.2238], ["Si", 0.0, 0.0, 0.2238], ["Si", 0.1667, 0.3333, 0.2238], ["Si", 0.3333, 0.6667, 0.2238], ["Si", 0.3333, 0.1667, 0.2238], ["Si", 0.5, 0.5, 0.2238], ["Si", 0.6667, 0.8333, 0.2238], ["Si", 0.5, 1.0, 0.2238], ["Si", 0.6667, 0.3333, 0.2238], ["Si", 0.8333, 0.6667, 0.2238], ["Si", 0.8333, 0.1667, 0.2238], ["C", 0.1667, 0.6667, 0.2378], ["C", 0.3333, 0.0, 0.2378], ["C", 0.1667, 0.1667, 0.2378], ["C", 0.3333, 0.5, 0.2378], ["C", 0.5, 0.8333, 0.2378], ["C", 0.5, 0.3333, 0.2378], ["C", 0.6667, 0.6667, 0.2378], ["C", 0.8333, 0.0, 0.2378], ["C", 0.6667, 0.1667, 0.2378], ["C", 0.8333, 0.5, 0.2378], ["C", 0.0, 0.8333, 0.2378], ["C", 0.0, 0.3333, 0.2378], ["H", 0.1667, 0.6667, 0.2615], ["H", 0.3333, 0.0, 0.2615], ["H", 0.1667, 0.1667, 0.2615], ["H", 0.3333, 0.5, 0.2615], ["H", 0.5, 0.8333, 0.2615], ["H", 0.5, 0.3333, 0.2615], ["H", 0.6667, 0.6667, 0.2615], ["H", 0.8333, 0.0, 0.2615], ["H", 0.6667, 0.1667, 0.2615], ["H", 0.8333, 0.5, 0.2615], ["H", 0.0, 0.8333, 0.2615], ["H", 0.0, 0.3333, 0.2615], ["O", 0.1479, 0.3329, 0.6442], ["O", 0.1453, 0.5044, 0.6939], ["O", 0.1337, 0.8385, 0.7987], ["O", 0.7619, 0.2297, 0.8055], ["O", 0.5354, 0.3579, 0.9116], ["Ga", 0.9907, 0.3447, 0.6747], ["O", 0.836, 0.7594, 0.8131], ["O", 0.8097, 0.1588, 0.6451], ["O", 0.3351, 0.0273, 0.7501], ["O", 0.3645, 0.4996, 0.9029], ["O", 0.529, 0.0126, 0.9623], ["Ga", 0.9701, 0.1572, 0.7622], ["O", 0.4922, 0.1512, 0.6883], ["O", 0.8133, 0.0719, 0.8525], ["Ga", 0.4723, 0.3148, 0.8315], ["O", 0.4142, 0.2812, 0.7302], ["Ga", 0.1608, 0.679, 0.7054], ["Ga", 0.3293, 0.7845, 0.8839], ["Ga", 0.3712, 0.0881, 0.874], ["O", 0.3633, 0.679, 0.8542], ["Ga", 0.9467, 0.7108, 0.7863], ["O", 0.325, 0.8412, 0.6908], ["O", 0.125, 0.3152, 0.8416], ["O", 0.4991, 0.8332, 0.9058], ["O", 0.9416, 0.1061, 0.8018], ["O", 0.3395, 0.1611, 0.9619], ["O", 0.6644, 0.3301, 0.9648], ["O", 0.1595, 0.8577, 0.6454], ["Ga", 0.1427, 0.1655, 0.6696], ["Ga", 0.63, 0.007, 0.7353], ["O", 0.4843, 0.2245, 0.7972], ["O", 0.8293, 0.9856, 0.919], ["Ga", 0.1848, 0.5251, 0.7641], ["Ga", 0.8644, 0.4929, 0.8384], ["O", 0.8179, 0.5291, 0.9044], ["Sc", 0.3229, 0.5078, 0.6743], ["Ga", 0.3009, 0.8636, 0.769], ["O", 0.6796, 0.1403, 0.9112], ["O", 0.4727, 0.842, 0.7499], ["Ga", 0.2837, 0.4909, 0.8346], ["O", 0.1714, 0.6842, 0.7487], ["O", 0.4774, 0.4812, 0.6467], ["O", 0.3224, 0.5067, 0.7457], ["Ga", 0.8278, 0.195, 0.8847], ["Ga", 0.6388, 0.642, 0.8269], ["O", 0.8409, 0.6877, 0.9653], ["O", 0.4474, 0.4763, 0.8229], ["O", 0.9972, 0.3486, 0.764], ["O", 0.4748, 0.6851, 0.695], ["Ga", 0.9212, 0.2356, 0.8278], ["Ga", 0.566, 0.1209, 0.8145], ["Ga", 0.3235, 0.9976, 0.6708], ["Ga", 0.9992, 0.1603, 0.9361], ["Ga", 0.8519, 0.9441, 0.8276], ["O", 0.0086, 0.8474, 0.9162], ["Ga", 0.4424, 0.7733, 0.817], ["O", 0.0083, 0.5231, 0.9631], ["O", 0.8473, 0.1586, 0.9622], ["O", 0.6629, 0.3369, 0.6457], ["Ga", 0.8387, 0.8333, 0.9371], ["O", 0.0598, 0.0619, 0.7464], ["O", 0.3492, 0.6751, 0.6442], ["Ga", 0.4789, 0.6773, 0.7361], ["O", 0.3307, 0.6705, 0.9634], ["O", 0.1788, 0.8426, 0.9631], ["O", 0.3141, 0.2138, 0.8588], ["Ga", 0.1755, 0.6712, 0.9476], ["O", 0.1626, 0.6844, 0.9071], ["O", 0.4899, 0.9932, 0.6445], ["O", 0.7994, 0.0095, 0.7457], ["O", 0.6642, 0.8577, 0.6465], ["Ga", 0.9934, 0.6895, 0.8968], ["Ga", 0.6564, 0.5106, 0.884], ["Ga", 0.993, 0.8294, 0.6723], ["O", 0.6754, 0.8435, 0.9637], ["O", 0.8234, 0.335, 0.6907], ["Ga", 0.1208, 0.1775, 0.8724], ["O", 0.2714, 0.8975, 0.8601], ["Ga", 0.7248, 0.5725, 0.7339], ["O", 0.6969, 0.4259, 0.759], ["O", 0.6831, 0.4988, 0.6963], ["O", 0.8915, 0.3547, 0.8565], ["Ga", 0.5259, 0.6768, 0.8999], ["O", 0.5011, 0.482, 0.964], ["O", 0.4339, 0.9304, 0.8036], ["O", 0.0118, 0.0007, 0.9628], ["O", 0.6602, 0.7011, 0.7431], ["O", 0.3487, 0.0286, 0.9127], ["O", 0.6742, 0.6682, 0.9209], ["Sc", 0.3425, 0.3593, 0.9316], ["O", 0.0299, 0.9878, 0.8502], ["Ga", 0.6634, 0.1773, 0.6717], ["O", 0.9809, 0.1697, 0.6877], ["Ga", 0.4838, 0.8324, 0.671], ["O", 0.2741, 0.5999, 0.8019], ["Ga", 0.104, 0.8649, 0.8386], ["O", 0.2903, 0.3187, 0.6893], ["O", 0.3199, 0.1611, 0.6453], ["Ga", 0.8586, 0.876, 0.7353], ["Sc", 0.6937, 0.5099, 0.9428], ["O", 0.9147, 0.5274, 0.7983], ["O", 0.1697, 0.0144, 0.6921], ["O", 0.9954, 0.0009, 0.645], ["O", 0.6511, 0.0035, 0.6927], ["Ga", 0.1794, 0.9977, 0.9357], ["Ga", 0.8362, 0.5071, 0.6723], ["O", 0.6745, 0.4664, 0.8429], ["Ga", 0.5145, 0.2313, 0.7552], ["O", 0.1722, 0.1543, 0.9142], ["Ga", 0.2369, 0.1075, 0.7304], ["O", 0.6284, 0.8078, 0.8165], ["O", 0.9083, 0.7344, 0.7477], ["Sc", 0.4852, 0.3365, 0.6821], ["O", 0.9856, 0.6786, 0.8555], ["O", 0.6311, 0.6574, 0.8678], ["O", 0.9759, 0.4803, 0.6452], ["O", 0.1632, 0.3166, 0.9611], ["O", 0.8619, 0.8689, 0.694], ["O", 0.5382, 0.1752, 0.8519], ["Ga", 0.8155, 0.3515, 0.7718], ["O", 0.8507, 0.6691, 0.6459], ["Ga", 0.8172, 0.998, 0.673], ["Ga", 0.6649, 0.9829, 0.9366], ["Sc", 0.5335, 0.1734, 0.9341], ["O", 0.0105, 0.2455, 0.8982], ["O", 0.9928, 0.6733, 0.6928], ["O", 0.6559, 0.1759, 0.7507]]}, "structure_after_r2scan": {"lattice_angstrom": [[9.228, 5.328, 0.0], [-9.228, 5.328, 0.0], [0.0, 0.0, 45.01]], "sites_fractional": [["Si", 0.9948, 0.4974, 0.6091], ["Si", 0.1635, 0.836, 0.6091], ["Si", 0.9979, 0.0003, 0.6079], ["Si", 0.1614, 0.3341, 0.6078], ["Si", 0.3334, 0.6682, 0.6083], ["Si", 0.3308, 0.1667, 0.6088], ["Si", 0.495, 0.4971, 0.6107], ["Si", 0.665, 0.8361, 0.6099], ["Si", 0.4964, 0.9982, 0.6077], ["Si", 0.6637, 0.3342, 0.6089], ["Si", 0.8332, 0.6667, 0.6095], ["Si", 0.8276, 0.1657, 0.6084], ["C", 0.1638, 0.6672, 0.5962], ["C", 0.331, 0.0001, 0.5948], ["C", 0.1646, 0.1675, 0.5949], ["C", 0.3307, 0.4997, 0.595], ["C", 0.4995, 0.834, 0.5944], ["C", 0.4975, 0.3332, 0.5953], ["C", 0.6643, 0.6667, 0.5971], ["C", 0.8315, 0.0006, 0.5951], ["C", 0.6627, 0.1668, 0.5949], ["C", 0.8304, 0.5001, 0.5949], ["C", 0.9971, 0.8337, 0.5948], ["C", 0.995, 0.3321, 0.5945], ["Si", 0.166, 0.6667, 0.5535], ["Si", 0.333, 1.0, 0.5529], ["Si", 0.1665, 0.1669, 0.5529], ["Si", 0.3332, 0.4999, 0.5531], ["Si", 0.5001, 0.8333, 0.5528], ["Si", 0.4996, 0.3334, 0.5532], ["Si", 0.666, 0.6665, 0.5539], ["Si", 0.8329, 0.9999, 0.553], ["Si", 0.6659, 0.1668, 0.5529], ["Si", 0.8327, 0.5, 0.5531], ["Si", 0.9994, 0.8331, 0.5529], ["Si", 0.999, 0.333, 0.5528], ["C", 0.1667, 0.5, 0.539], ["C", 0.3333, 0.8333, 0.539], ["C", 0.1667, 1.0, 0.539], ["C", 0.3333, 0.3333, 0.539], ["C", 0.5, 0.6667, 0.539], ["C", 0.5, 0.1667, 0.539], ["C", 0.6667, 0.5, 0.539], ["C", 0.8333, 0.8333, 0.539], ["C", 0.6667, 1.0, 0.539], ["C", 0.8333, 0.3333, 0.539], ["C", 0.0, 0.6667, 0.539], ["C", 0.0, 0.1667, 0.539], ["Si", 0.1667, 0.5, 0.497], ["Si", 0.3333, 0.8333, 0.497], ["Si", 0.1667, 1.0, 0.497], ["Si", 0.3333, 0.3333, 0.497], ["Si", 0.5, 0.6667, 0.497], ["Si", 0.5, 0.1667, 0.497], ["Si", 0.6667, 0.5, 0.497], ["Si", 0.8333, 0.8333, 0.497], ["Si", 0.6667, 1.0, 0.497], ["Si", 0.8333, 0.3333, 0.497], ["Si", 0.0, 0.6667, 0.497], ["Si", 0.0, 0.1667, 0.497], ["C", 0.1667, 0.6667, 0.483], ["C", 0.3333, 0.0, 0.483], ["C", 0.1667, 0.1667, 0.483], ["C", 0.3333, 0.5, 0.483], ["C", 0.5, 0.8333, 0.483], ["C", 0.5, 0.3333, 0.483], ["C", 0.6667, 0.6667, 0.483], ["C", 0.8333, 0.0, 0.483], ["C", 0.6667, 0.1667, 0.483], ["C", 0.8333, 0.5, 0.483], ["C", 0.0, 0.8333, 0.483], ["C", 0.0, 0.3333, 0.483], ["Si", 0.1667, 0.6667, 0.441], ["Si", 0.3333, 0.0, 0.441], ["Si", 0.1667, 0.1667, 0.441], ["Si", 0.3333, 0.5, 0.441], ["Si", 0.5, 0.8333, 0.441], ["Si", 0.5, 0.3333, 0.441], ["Si", 0.6667, 0.6667, 0.441], ["Si", 0.8333, 0.0, 0.441], ["Si", 0.6667, 0.1667, 0.441], ["Si", 0.8333, 0.5, 0.441], ["Si", 0.0, 0.8333, 0.441], ["Si", 0.0, 0.3333, 0.441], ["C", 1.0, 0.5, 0.4272], ["C", 0.1667, 0.8333, 0.4272], ["C", 0.0, 0.0, 0.4272], ["C", 0.1667, 0.3333, 0.4272], ["C", 0.3333, 0.6667, 0.4272], ["C", 0.3333, 0.1667, 0.4272], ["C", 0.5, 0.5, 0.4272], ["C", 0.6667, 0.8333, 0.4272], ["C", 0.5, 1.0, 0.4272], ["C", 0.6667, 0.3333, 0.4272], ["C", 0.8333, 0.6667, 0.4272], ["C", 0.8333, 0.1667, 0.4272], ["Si", 1.0, 0.5, 0.3851], ["Si", 0.1667, 0.8333, 0.3851], ["Si", 0.0, 0.0, 0.3851], ["Si", 0.1667, 0.3333, 0.3851], ["Si", 0.3333, 0.6667, 0.3851], ["Si", 0.3333, 0.1667, 0.3851], ["Si", 0.5, 0.5, 0.3851], ["Si", 0.6667, 0.8333, 0.3851], ["Si", 0.5, 1.0, 0.3851], ["Si", 0.6667, 0.3333, 0.3851], ["Si", 0.8333, 0.6667, 0.3851], ["Si", 0.8333, 0.1667, 0.3851], ["C", 0.1667, 0.6667, 0.3711], ["C", 0.3333, 0.0, 0.3711], ["C", 0.1667, 0.1667, 0.3711], ["C", 0.3333, 0.5, 0.3711], ["C", 0.5, 0.8333, 0.3711], ["C", 0.5, 0.3333, 0.3711], ["C", 0.6667, 0.6667, 0.3711], ["C", 0.8333, 0.0, 0.3711], ["C", 0.6667, 0.1667, 0.3711], ["C", 0.8333, 0.5, 0.3711], ["C", 0.0, 0.8333, 0.3711], ["C", 0.0, 0.3333, 0.3711], ["H", 0.1667, 0.6667, 0.3473], ["H", 0.3333, 0.0, 0.3473], ["H", 0.1667, 0.1667, 0.3473], ["H", 0.3333, 0.5, 0.3473], ["H", 0.5, 0.8333, 0.3473], ["H", 0.5, 0.3333, 0.3473], ["H", 0.6667, 0.6667, 0.3473], ["H", 0.8333, 0.0, 0.3473], ["H", 0.6667, 0.1667, 0.3473], ["H", 0.8333, 0.5, 0.3473], ["H", 0.0, 0.8333, 0.3473], ["H", 0.0, 0.3333, 0.3473], ["Si", 0.0011, 0.5014, 0.9994], ["Si", 0.171, 0.8351, 0.0005], ["Si", 0.0034, 0.9996, 0.0003], ["Si", 0.1665, 0.3303, 0.9982], ["Si", 0.3355, 0.6659, 0.9997], ["Si", 0.3362, 0.165, 0.9992], ["Si", 0.5001, 0.496, 0.0003], ["Si", 0.6686, 0.8332, 0.0003], ["Si", 0.5064, 0.9994, 0.9994], ["Si", 0.6678, 0.33, 0.0013], ["Si", 0.8371, 0.6708, 0.0017], ["Si", 0.8386, 0.1657, 0.9989], ["C", 0.1687, 0.6673, 0.014], ["C", 0.3385, 0.0006, 0.0132], ["C", 0.1697, 0.1663, 0.0132], ["C", 0.3334, 0.4975, 0.0129], ["C", 0.5019, 0.8325, 0.0137], ["C", 0.5006, 0.3302, 0.0144], ["C", 0.6667, 0.6655, 0.0141], ["C", 0.8369, 0.9995, 0.014], ["C", 0.6716, 0.1654, 0.0138], ["C", 0.8342, 0.5002, 0.0138], ["C", 0.0049, 0.8353, 0.0144], ["C", 0.0025, 0.334, 0.0127], ["Si", 0.1669, 0.6667, 0.0558], ["Si", 0.3345, 0.0002, 0.0556], ["Si", 0.1673, 0.1668, 0.0555], ["Si", 0.3329, 0.4991, 0.0554], ["Si", 0.5001, 0.8332, 0.0557], ["Si", 0.4995, 0.3323, 0.056], ["Si", 0.6661, 0.6663, 0.056], ["Si", 0.834, 0.0, 0.0558], ["Si", 0.6676, 0.1661, 0.0558], ["Si", 0.8334, 0.4999, 0.0559], ["Si", 0.001, 0.8339, 0.0562], ["Si", 0.0004, 0.3333, 0.0552], ["C", 0.1667, 0.5, 0.0698], ["C", 0.3333, 0.8333, 0.0698], ["C", 0.1667, 1.0, 0.0698], ["C", 0.3333, 0.3333, 0.0698], ["C", 0.5, 0.6667, 0.0698], ["C", 0.5, 0.1667, 0.0698], ["C", 0.6667, 0.5, 0.0698], ["C", 0.8333, 0.8333, 0.0698], ["C", 0.6667, 1.0, 0.0698], ["C", 0.8333, 0.3333, 0.0698], ["C", 0.0, 0.6667, 0.0698], ["C", 0.0, 0.1667, 0.0698], ["Si", 0.1667, 0.5, 0.1119], ["Si", 0.3333, 0.8333, 0.1119], ["Si", 0.1667, 1.0, 0.1119], ["Si", 0.3333, 0.3333, 0.1119], ["Si", 0.5, 0.6667, 0.1119], ["Si", 0.5, 0.1667, 0.1119], ["Si", 0.6667, 0.5, 0.1119], ["Si", 0.8333, 0.8333, 0.1119], ["Si", 0.6667, 1.0, 0.1119], ["Si", 0.8333, 0.3333, 0.1119], ["Si", 0.0, 0.6667, 0.1119], ["Si", 0.0, 0.1667, 0.1119], ["C", 0.1667, 0.6667, 0.1259], ["C", 0.3333, 0.0, 0.1259], ["C", 0.1667, 0.1667, 0.1259], ["C", 0.3333, 0.5, 0.1259], ["C", 0.5, 0.8333, 0.1259], ["C", 0.5, 0.3333, 0.1259], ["C", 0.6667, 0.6667, 0.1259], ["C", 0.8333, 0.0, 0.1259], ["C", 0.6667, 0.1667, 0.1259], ["C", 0.8333, 0.5, 0.1259], ["C", 0.0, 0.8333, 0.1259], ["C", 0.0, 0.3333, 0.1259], ["Si", 0.1667, 0.6667, 0.1678], ["Si", 0.3333, 0.0, 0.1678], ["Si", 0.1667, 0.1667, 0.1678], ["Si", 0.3333, 0.5, 0.1678], ["Si", 0.5, 0.8333, 0.1678], ["Si", 0.5, 0.3333, 0.1678], ["Si", 0.6667, 0.6667, 0.1678], ["Si", 0.8333, 0.0, 0.1678], ["Si", 0.6667, 0.1667, 0.1678], ["Si", 0.8333, 0.5, 0.1678], ["Si", 0.0, 0.8333, 0.1678], ["Si", 0.0, 0.3333, 0.1678], ["C", 1.0, 0.5, 0.1817], ["C", 0.1667, 0.8333, 0.1817], ["C", 0.0, 0.0, 0.1817], ["C", 0.1667, 0.3333, 0.1817], ["C", 0.3333, 0.6667, 0.1817], ["C", 0.3333, 0.1667, 0.1817], ["C", 0.5, 0.5, 0.1817], ["C", 0.6667, 0.8333, 0.1817], ["C", 0.5, 1.0, 0.1817], ["C", 0.6667, 0.3333, 0.1817], ["C", 0.8333, 0.6667, 0.1817], ["C", 0.8333, 0.1667, 0.1817], ["Si", 1.0, 0.5, 0.2238], ["Si", 0.1667, 0.8333, 0.2238], ["Si", 0.0, 0.0, 0.2238], ["Si", 0.1667, 0.3333, 0.2238], ["Si", 0.3333, 0.6667, 0.2238], ["Si", 0.3333, 0.1667, 0.2238], ["Si", 0.5, 0.5, 0.2238], ["Si", 0.6667, 0.8333, 0.2238], ["Si", 0.5, 1.0, 0.2238], ["Si", 0.6667, 0.3333, 0.2238], ["Si", 0.8333, 0.6667, 0.2238], ["Si", 0.8333, 0.1667, 0.2238], ["C", 0.1667, 0.6667, 0.2378], ["C", 0.3333, 0.0, 0.2378], ["C", 0.1667, 0.1667, 0.2378], ["C", 0.3333, 0.5, 0.2378], ["C", 0.5, 0.8333, 0.2378], ["C", 0.5, 0.3333, 0.2378], ["C", 0.6667, 0.6667, 0.2378], ["C", 0.8333, 0.0, 0.2378], ["C", 0.6667, 0.1667, 0.2378], ["C", 0.8333, 0.5, 0.2378], ["C", 0.0, 0.8333, 0.2378], ["C", 0.0, 0.3333, 0.2378], ["H", 0.1667, 0.6667, 0.2615], ["H", 0.3333, 0.0, 0.2615], ["H", 0.1667, 0.1667, 0.2615], ["H", 0.3333, 0.5, 0.2615], ["H", 0.5, 0.8333, 0.2615], ["H", 0.5, 0.3333, 0.2615], ["H", 0.6667, 0.6667, 0.2615], ["H", 0.8333, 0.0, 0.2615], ["H", 0.6667, 0.1667, 0.2615], ["H", 0.8333, 0.5, 0.2615], ["H", 0.0, 0.8333, 0.2615], ["H", 0.0, 0.3333, 0.2615], ["O", 0.1493, 0.3317, 0.6445], ["O", 0.1467, 0.5004, 0.6941], ["O", 0.1311, 0.8295, 0.7994], ["O", 0.7601, 0.2214, 0.8058], ["O", 0.5321, 0.3514, 0.9121], ["Ga", 0.9921, 0.3412, 0.6743], ["O", 0.8313, 0.7479, 0.8135], ["O", 0.8136, 0.1594, 0.6453], ["O", 0.3348, 0.0211, 0.7505], ["O", 0.3631, 0.4942, 0.9036], ["O", 0.526, 0.0088, 0.9626], ["Ga", 0.9694, 0.1492, 0.7625], ["O", 0.4957, 0.1502, 0.6886], ["O", 0.8122, 0.0617, 0.8529], ["Ga", 0.4679, 0.3031, 0.8314], ["O", 0.4143, 0.2759, 0.7305], ["Ga", 0.1633, 0.6755, 0.7052], ["Ga", 0.3239, 0.7706, 0.8842], ["Ga", 0.3672, 0.0761, 0.874], ["O", 0.3561, 0.6662, 0.8542], ["Ga", 0.9451, 0.7022, 0.7868], ["O", 0.3275, 0.839, 0.691], ["O", 0.1219, 0.3039, 0.8416], ["O", 0.4959, 0.8255, 0.905], ["O", 0.9369, 0.0945, 0.8018], ["O", 0.337, 0.1573, 0.962], ["O", 0.6616, 0.3265, 0.9648], ["O", 0.1624, 0.8576, 0.6455], ["Ga", 0.1469, 0.1648, 0.6696], ["Ga", 0.6318, 0.0027, 0.7348], ["O", 0.4853, 0.2175, 0.7969], ["O", 0.8277, 0.9826, 0.9191], ["Ga", 0.1856, 0.5178, 0.7639], ["Ga", 0.8612, 0.4823, 0.8389], ["O", 0.8138, 0.5211, 0.9049], ["Sc", 0.3248, 0.5063, 0.6737], ["Ga", 0.3029, 0.8571, 0.7687], ["O", 0.676, 0.1333, 0.9114], ["O", 0.4748, 0.8384, 0.7498], ["Ga", 0.2799, 0.4799, 0.8349], ["O", 0.1732, 0.678, 0.7488], ["O", 0.4794, 0.4805, 0.6467], ["O", 0.3273, 0.5032, 0.7465], ["Ga", 0.8252, 0.1842, 0.8852], ["Ga", 0.6349, 0.6304, 0.8275], ["O", 0.8393, 0.6837, 0.9654], ["O", 0.4435, 0.465, 0.8231], ["O", 0.9983, 0.3416, 0.7648], ["O", 0.4756, 0.6829, 0.6951], ["Ga", 0.9178, 0.2246, 0.828], ["Ga", 0.5636, 0.1111, 0.8142], ["Ga", 0.3271, 0.996, 0.6707], ["Ga", 0.9975, 0.1568, 0.9367], ["Ga", 0.8486, 0.9334, 0.828], ["O", 0.0064, 0.8414, 0.9162], ["Ga", 0.4378, 0.762, 0.8173], ["O", 0.0059, 0.5176, 0.9632], ["O", 0.8445, 0.1552, 0.9624], ["O", 0.665, 0.3358, 0.6458], ["Ga", 0.8382, 0.8306, 0.9376], ["O", 0.061, 0.0562, 0.7466], ["O", 0.351, 0.6745, 0.6443], ["Ga", 0.4811, 0.6736, 0.736], ["O", 0.3287, 0.6664, 0.9635], ["O", 0.1768, 0.8381, 0.9632], ["O", 0.3105, 0.2025, 0.8589], ["Ga", 0.1727, 0.6659, 0.9481], ["O", 0.158, 0.6755, 0.9076], ["O", 0.4919, 0.9927, 0.6448], ["O", 0.7999, 0.0037, 0.7456], ["O", 0.6663, 0.8574, 0.6465], ["Ga", 0.9892, 0.6813, 0.8974], ["Ga", 0.6519, 0.4962, 0.884], ["Ga", 0.9962, 0.827, 0.672], ["O", 0.6745, 0.8411, 0.964], ["O", 0.826, 0.3331, 0.6907], ["Ga", 0.1185, 0.1681, 0.8728], ["O", 0.2661, 0.8847, 0.8607], ["Ga", 0.728, 0.5689, 0.7339], ["O", 0.6998, 0.4208, 0.7587], ["O", 0.6861, 0.4958, 0.6964], ["O", 0.8868, 0.3431, 0.8567], ["Ga", 0.5258, 0.6703, 0.9003], ["O", 0.4989, 0.4783, 0.9641], ["O", 0.4316, 0.9199, 0.8036], ["O", 0.0091, 0.9966, 0.9628], ["O", 0.6622, 0.6968, 0.7427], ["O", 0.3462, 0.0234, 0.9129], ["O", 0.6742, 0.6667, 0.9216], ["Sc", 0.3391, 0.3529, 0.9325], ["O", 0.0259, 0.9767, 0.8506], ["Ga", 0.6662, 0.1758, 0.6715], ["O", 0.9842, 0.1674, 0.6879], ["Ga", 0.4869, 0.8309, 0.6708], ["O", 0.2717, 0.589, 0.802], ["Ga", 0.0995, 0.8533, 0.8392], ["O", 0.2942, 0.3188, 0.6894], ["O", 0.3218, 0.1602, 0.6455], ["Ga", 0.8609, 0.8714, 0.7351], ["Sc", 0.6909, 0.5071, 0.9432], ["O", 0.9122, 0.5187, 0.7989], ["O", 0.1728, 0.012, 0.6922], ["O", 0.9973, 0.0003, 0.6453], ["O", 0.6546, 0.0014, 0.6926], ["Ga", 0.1774, 0.9918, 0.936], ["Ga", 0.8389, 0.5055, 0.672], ["O", 0.6705, 0.4539, 0.8429], ["Ga", 0.5164, 0.2268, 0.755], ["O", 0.1698, 0.1478, 0.9144], ["Ga", 0.2383, 0.102, 0.7305], ["O", 0.6242, 0.7972, 0.8179], ["O", 0.9093, 0.7294, 0.7484], ["Sc", 0.4882, 0.3353, 0.6814], ["O", 0.9808, 0.6678, 0.8561], ["O", 0.627, 0.6435, 0.8682], ["O", 0.9778, 0.4789, 0.6453], ["O", 0.1607, 0.3127, 0.9613], ["O", 0.8649, 0.8654, 0.6939], ["O", 0.5326, 0.1628, 0.8515], ["Ga", 0.8154, 0.3442, 0.7722], ["O", 0.8541, 0.6682, 0.646], ["Ga", 0.8217, 0.9955, 0.6726], ["Ga", 0.6651, 0.981, 0.9376], ["Sc", 0.5309, 0.1683, 0.9346], ["O", 0.0094, 0.2397, 0.8985], ["O", 0.9953, 0.6712, 0.6931], ["O", 0.6564, 0.1694, 0.7511]]}, "definitions": "The barrier for holes is the channel's valence edge less the insulator's, and that for electrons is the insulator's conduction edge less the channel's. By our own rule, the glass's valence edge passes over one filled level for every 20 anions, which in oxides usually puts it 0.2 to 0.7 eV under the highest, and with nitrogen can put it further. Its conduction edge passes over up to as many empty levels that are spread over fewer than ten atoms.", "run_times": ["r²SCAN and HSE06 on the channel's crystal (8 atoms): 8 s on 16 vCPUs (Intel Xeon).", "melt, quench and vibrations of the glass with PET-MAD, 6 runs (125 atoms): 2,678 to 3,683 s each on 4 vCPUs (AMD EPYC).", "r²SCAN relaxation of the glass in the DFT code, 6 runs (125 atoms): 161 to 437 s each on 16 vCPUs (AMD EPYC, Intel Xeon).", "levels of the glass in the DFT code, once with HSE06 and twice with dielectric-dependent PBE0, 6 runs (125 atoms): 468 to 979 s each on 16 vCPUs (AMD EPYC, Intel Xeon).", "melt and quench of the insulator on the channel with PET-MAD, 10 runs (295 atoms): 1,251 to 1,801 s each on 16 vCPUs (AMD EPYC, Intel Xeon).", "r²SCAN relaxation of the stack in the DFT code, 10 runs (391 atoms): 218 to 850 s each on 16 vCPUs (Intel Xeon)."]}